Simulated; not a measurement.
{"film": "amorphous Si₃N₄", "guest": "Pt", "charge": "0", "method": "Plane-wave PAW DFT in our DFT code, at Γ, in fixed periodic cells with one added atom of the guest. Many starts were proposed by a learned potential, and r²SCAN found every structure here, with a cutoff of 330 eV, coarse grids and a held total spin. Energies are single points at those structures, with a free spin and the program's search for lower electronic states, in r²SCAN, r²SCAN+rVV10 and PBEsol at 570 eV, and in HSE06 and DD-PBE0 at 510 eV. (The cutoffs are smooth, and the program's warnings quote their upper ends, 10% higher.) Another method may prefer another site, spin or path than r²SCAN's. DD-PBE0 is PBE0 with 1/ε∞ of exact exchange, here 0.24. A full shell with a wide gap was tested for a magnetic state only in r²SCAN. There is no spin–orbit coupling, and no thermal or zero-point term. A cell's highest filled and lowest empty Kohn–Sham levels are given where they lie at the guest, shifted for its images, which can put them outside the gap.", "cells": "The film is modelled by 6 periodic cells, with no surface, which were chosen from 32 for a low energy, a wide gap and few dangling bonds. First learned NEP potentials quenched them from the melt at a median rate of about 20 K/ps and a chosen density, with springs against gas molecules, and the learned PET-MAD-S 1.6 annealed those. r²SCAN, in an earlier build of our DFT code, then aged each by keeping whichever of over 100 local disturbances lowered it, and r²SCAN+rVV10 relaxed it to zero stress. This record uses 4 of them.", "check_against_measurements": "This film and charge haven't been checked. In the method's main check, which it missed, singly charged ions' barriers in SiO₂ and As₂Se₃ were about a quarter too low. Six looser comparisons were from 56% too low to 31% too high, and four disputed or doubtful measurements were missed by factors of 2 to 9.", "known_errors": "Cells' barriers scatter by a median 21% of their mean. A missed chain leaves a barrier too high, and a missed site too low. Searched twice as hard from another seed, 11 barriers under 2.8 eV moved by a mean of 7% (37% at worst). Higher ones are usually too high: 11 moved by a mean of 12% (39% at worst), mostly downwards. The RPA, at r²SCAN's structures, differed from 113 full shells' barriers by a mean of 4%, and VASP's r²SCAN from 14 barriers by 1%. In cells four times as large, 9 barriers at charge +1 moved by a mean of 1.4%, and 3 other saddles weren't found again. Real films have rarer and deeper traps, and other defects, than a few small cells do.", "film_alone": {"atoms_in_a_cell": {"N": 64, "Si": 48}, "density_g_per_cm3": 3.08, "r²SCAN_permittivity_at_Γ_as_a_median_of_three_cells": {"static": 8.44, "optical": 4.11}, "gap_at_Γ_eV": {"r²SCAN": 3.44, "r²SCAN+rVV10": 3.4, "PBEsol": 2.91, "HSE06": 4.31, "DD-PBE0": 4.98}, "flaws_summed_over_these_cells": {"N with 4 bonds": 14, "N with 2 bonds": 8, "Si with 5 bonds": 6}}, "definitions": "A cell's barrier is the highest top on the lowest chain of hops found that takes the guest from its lowest site to a site at least 10 Å away, and counts from the lowest site. The search, in r²SCAN, pulled the guest from the low sites in many directions, ran elastic bands between some of them, converged the saddles that mattered, and relaxed to both sides of each. The other methods were run only at the first site and r²SCAN's one or two highest tops, so they can miss their own highest. It's that atom's own barrier, with no field and no other defect. The charge is the whole cell's, and the barrier has no correction for its images. The film's strain energy is that of its atoms as they stand, with the guest taken away, over the untouched film. Its lasting change compares the last site with the first, each emptied and relaxed. Two of the film's atoms count as bonded up to 0.33 Å over their covalent radii's sum, unless both are Si, Ge, B or P and they share two or more N, O or C neighbours. A bond is listed as broken or made only if their distance also changes by over 0.5 Å, and a metal's contacts with metals, Si or Ge aren't listed.", "this_charge's_mean_energy_over_the_stablest_at_mid-gap_eV": {"r²SCAN": 0.0, "HSE06": 0.0}, "methods_spread_percent_of_r²SCAN's": 9, "methods_agree_on_the_cells'_order": true, "by_cell": {"cell 1": {"search": "5 paths that a learned potential proposed, 252 pulls and 12 bands met 82 sites and 20 converged saddles, in 7,411 force calls, of which the last 3,824 gained little or nothing.", "r²SCAN": {"lowest_site": {"film's_bonds_changed": "none", "neighbours_Å": "N 2.03, N 2.10, Si 2.25", "guest's_Bader_charge_e": -0.31, "cell's_moment_μB": 0, "highest_filled_level": {"over_the_film's_valence_edge_eV": 0.3, "share_on_the_guest": 0.47}, "film's_strain_energy_eV": 1.59, "atoms_within_3.6_Å_of_the_guest_xyz": "N -0.39 0.27 1.97; N 0.91 -0.23 -1.87; Si 1.34 1.18 1.36; N -1.38 -1.83 -1.45; Si 2.55 0.30 -1.16; Si 0.31 -1.84 -2.14; N -2.04 1.03 -1.72; N 2.44 1.58 -0.01; Si -0.06 -1.21 2.76; N 0.67 -2.49 1.77; Si -1.84 1.04 2.44; N -2.47 1.87 1.08; Si -2.68 -0.62 -1.88; N 2.20 0.21 2.54; Si -3.14 1.45 -0.46; N 0.95 2.68 2.18"}, "highest_top": {"distance_from_the_lowest_site_Å": 5.2, "film's_bonds_changed_since_then": "none", "neighbours_Å": "N 2.13, Si 2.26, N 2.31, Si 2.40, Si 2.55, N 2.58", "guest's_Bader_charge_e": -0.54, "cell's_moment_μB": 0, "highest_filled_level": {"over_the_film's_valence_edge_eV": 0.17, "share_on_the_guest": 0.35}, "lowest_empty_level": {"over_the_film's_valence_edge_eV": 2.05, "share_on_the_guest": 0.3}, "film's_strain_energy_eV": 1.42, "atoms_within_3.6_Å_of_the_guest_xyz": "N -1.44 -1.56 -0.19; Si -0.80 -1.19 1.75; N 1.39 -0.39 -1.80; Si -0.02 0.83 -2.26; Si 1.35 0.80 2.02; N -0.47 2.24 -1.19; Si -2.33 -0.44 -1.21; Si 2.64 0.32 -0.71; N 0.06 -0.06 2.78; N 0.97 2.36 1.23; N 0.31 -2.48 1.42; N 2.70 0.25 1.00; Si -0.36 -2.94 -0.12; N -2.77 1.05 -0.45; Si 0.97 2.82 -0.41; N -1.41 -0.07 -2.69; N 2.21 1.95 -1.25; Si -2.06 2.60 -0.63; Si 1.44 -2.10 -2.42"}, "hops": [{"top_eV": 2.2, "neighbours_at_the_top_Å": "N 2.20, Si 2.41, N 2.41, N 2.57, Si 2.60, Si 2.79", "next_site_eV": 0.97, "neighbours_there_Å": "N 2.03, N 2.07, Si 2.25", "guest_moves_Å": 3.4, "film's_largest_move_Å": 0.5, "lesser_sites_passed": 1}, {"top_eV": 2.72, "neighbours_at_the_top_Å": "N 2.13, Si 2.26, N 2.31, Si 2.40, Si 2.55, N 2.58", "next_site_eV": 1.83, "neighbours_there_Å": "N 2.13, Si 2.23, N 2.34, N 2.48, Si 2.51, N 2.55, Si 2.61", "guest_moves_Å": 2.8, "film's_largest_move_Å": 0.6, "lesser_sites_passed": 2}, {"top_eV": 2.23, "neighbours_at_the_top_Å": "Si 2.21, N 2.32, N 2.37, N 2.40, N 2.42, Si 2.48, N 2.61, Si 2.68", "next_site_eV": 1.06, "neighbours_there_Å": "N 2.08, Si 2.17, N 2.26, N 2.42, N 2.65", "guest_moves_Å": 1.2, "film's_largest_move_Å": 0.4}, {"top_eV": 2.59, "neighbours_at_the_top_Å": "N 2.08, N 2.30, Si 2.36, Si 2.46, N 2.53", "next_site_eV": 1.03, "neighbours_there_Å": "N 1.99, N 2.06, Si 2.32, Si 2.44", "guest_moves_Å": 2.5, "film's_largest_move_Å": 0.4, "lesser_sites_passed": 1}, {"top_eV": 1.9, "neighbours_at_the_top_Å": "N 2.09, N 2.37, Si 2.54, N 2.55, Si 2.83", "next_site_eV": 0.29, "neighbours_there_Å": "N 2.10, N 2.15, Si 2.27, N 2.46, N 2.63", "guest_moves_Å": 4.3, "film's_largest_move_Å": 0.4, "lesser_sites_passed": 5}, {"top_eV": 0.61, "neighbours_at_the_top_Å": "N 2.12, N 2.20, Si 2.41, N 2.47, Si 2.48, N 2.56", "next_site_eV": 0.0, "neighbours_there_Å": "N 2.03, N 2.10, Si 2.25", "guest_moves_Å": 1.2, "film's_largest_move_Å": 0.4}], "film's_bonds_changed_at_the_end": "none", "lasting_change_in_the_film_eV": 0.0}}, "cell 2": {"search": "5 paths that a learned potential proposed, 469 pulls (165 of them drawing together atoms of the film that had lost a bond) and 13 bands met 121 sites and 31 converged saddles, in 11,490 force calls, of which the last 7,244 gained little or nothing.", "r²SCAN": {"lowest_site": {"film's_bonds_changed": {"broken": {"Si–N": 6}, "made": {"Si–N": 5}}, "neighbours_Å": "N 2.00, N 2.13, Si 2.29, N 2.47", "guest's_Bader_charge_e": -0.33, "cell's_moment_μB": 0, "highest_filled_level": {"over_the_film's_valence_edge_eV": 0.56, "share_on_the_guest": 0.38}, "lowest_empty_level": {"over_the_film's_valence_edge_eV": 2.94, "share_on_the_guest": 0.28}, "film's_strain_energy_eV": 1.91, "atoms_within_3.6_Å_of_the_guest_xyz": "N 0.72 1.84 -0.30; N -0.76 -1.99 0.07; Si 1.59 -0.39 1.61; N -1.89 0.08 1.59; Si -1.55 -1.74 -1.48; Si 1.96 1.28 -1.49; Si -2.02 -1.61 1.30; Si 0.80 -2.83 0.20; N 0.60 0.08 2.91; Si -0.32 2.56 -1.63; Si 1.32 -1.47 -2.38; N -0.39 -1.43 -2.76; N 1.96 -2.09 1.36; N 2.44 -0.25 -2.01; N -1.90 1.98 -1.67; N -2.92 -0.75 -1.11; Si 0.95 3.05 0.88; Si -1.13 -0.31 3.22; N 1.52 -2.78 -1.33; N 3.01 0.61 1.58; N 0.96 2.01 -2.68"}, "highest_top": {"distance_from_the_lowest_site_Å": 4.1, "film's_bonds_changed_since_then": {"broken": {"Si–N": 5}, "made": {"Si–N": 6}}, "neighbours_Å": "N 2.10, N 2.12, Si 2.30, Si 2.45, Si 2.48, Si 2.92", "guest's_Bader_charge_e": -0.42, "cell's_moment_μB": 0, "highest_filled_level": {"over_the_film's_valence_edge_eV": 0.27, "share_on_the_guest": 0.43}, "lowest_empty_level": {"over_the_film's_valence_edge_eV": 2.49, "share_on_the_guest": 0.23}, "film's_strain_energy_eV": 1.14, "atoms_within_3.6_Å_of_the_guest_xyz": "N -0.84 0.18 1.91; N 1.11 -1.47 -1.05; Si 1.15 0.13 -1.99; Si -0.51 -2.34 -0.50; Si -0.59 1.92 1.46; Si 0.78 0.13 2.53; N -2.12 -1.71 0.33; N 0.00 1.52 -2.29; N 2.28 -0.35 1.57; N 0.09 2.90 0.16; Si -2.60 -0.73 -1.11; N -1.37 -1.50 -2.10; Si -2.22 -0.83 1.89; N 0.47 -2.77 1.20; N 2.60 0.86 -1.37; N 0.75 1.82 2.57; Si 3.15 0.79 0.37; N -3.07 1.03 -0.79; Si 2.09 -2.25 1.36; Si -0.32 3.01 -1.51"}, "hops": [{"top_eV": 2.93, "neighbours_at_the_top_Å": "N 2.03, Si 2.21, N 2.46, N 2.49, N 2.58, N 2.65", "next_site_eV": 1.83, "neighbours_there_Å": "N 2.02, N 2.13, Si 2.24, N 2.50", "guest_moves_Å": 2.1, "film's_largest_move_Å": 1.4, "lesser_sites_passed": 3}, {"top_eV": 3.08, "neighbours_at_the_top_Å": "N 2.07, N 2.15, Si 2.30, Si 2.36, N 2.42", "next_site_eV": 2.43, "neighbours_there_Å": "N 2.04, N 2.06, Si 2.30, Si 2.31, Si 2.40, N 2.54", "guest_moves_Å": 0.6, "film's_largest_move_Å": 2.0}, {"top_eV": 3.51, "neighbours_at_the_top_Å": "N 2.10, N 2.12, Si 2.30, Si 2.45, Si 2.48, Si 2.92", "next_site_eV": 1.22, "neighbours_there_Å": "N 2.00, N 2.02, Si 2.31, Si 2.40", "guest_moves_Å": 4.0, "film's_largest_move_Å": 1.1, "lesser_sites_passed": 4}, {"top_eV": 1.9, "neighbours_at_the_top_Å": "N 1.98, Si 2.28, N 2.31, N 2.50, Si 2.60", "next_site_eV": 0.61, "neighbours_there_Å": "N 2.03, N 2.16, Si 2.32, Si 2.33, N 2.50, N 2.50", "guest_moves_Å": 1.4, "film's_largest_move_Å": 0.8}, {"top_eV": 2.09, "neighbours_at_the_top_Å": "N 2.10, Si 2.25, Si 2.34, N 2.44, N 2.45, N 2.65", "next_site_eV": 0.9, "neighbours_there_Å": "N 2.04, N 2.06, Si 2.25, N 2.41", "guest_moves_Å": 2.2, "film's_largest_move_Å": 0.5, "lesser_sites_passed": 1}, {"top_eV": 2.97, "neighbours_at_the_top_Å": "N 2.16, Si 2.24, N 2.38, Si 2.42, Si 2.48, N 2.52, N 2.58, N 2.64", "next_site_eV": 1.66, "neighbours_there_Å": "N 2.13, N 2.17, Si 2.33, N 2.33", "guest_moves_Å": 2.5, "film's_largest_move_Å": 0.8}], "film's_bonds_changed_at_the_end": {"broken": {"Si–N": 5}, "made": {"Si–N": 6}}, "lasting_change_in_the_film_eV": -0.58}}, "cell 3": {"search": "17 paths that a learned potential proposed, 282 pulls and 11 bands met 121 sites and 51 converged saddles, in 9,967 force calls, of which the last 4,899 gained little or nothing.", "r²SCAN": {"lowest_site": {"film's_bonds_changed": "none", "neighbours_Å": "N 2.09, N 2.12, Si 2.34, Si 3.06", "guest's_Bader_charge_e": -0.26, "cell's_moment_μB": 0, "highest_filled_level": {"over_the_film's_valence_edge_eV": 0.78, "share_on_the_guest": 0.52}, "film's_strain_energy_eV": 1.21, "atoms_within_3.6_Å_of_the_guest_xyz": "N 1.03 -0.78 1.64; N -1.12 0.07 -1.79; Si 0.22 1.28 -1.95; Si -0.51 -1.54 -2.18; N 1.11 -1.79 -1.84; Si -0.28 -1.05 2.64; N -2.81 -0.79 0.22; Si -2.11 -2.22 0.14; N 1.61 2.11 -1.60; N -1.21 0.36 2.94; N -1.03 -2.56 1.73; N -1.40 -2.71 -1.37; N 2.82 1.76 0.57; N 0.91 0.44 -3.34; Si 3.04 1.36 -1.08; Si 2.03 -0.71 -2.81; Si -2.30 1.09 -2.46; Si 2.28 -1.93 1.95"}, "highest_top": {"distance_from_the_lowest_site_Å": 2.6, "film's_bonds_changed_since_then": {"broken": {"Si–N": 2}, "made": {"Si–N": 2}}, "neighbours_Å": "N 2.08, N 2.14, Si 2.25, N 2.30, Si 2.42", "guest's_Bader_charge_e": -0.41, "cell's_moment_μB": 0, "highest_filled_level": {"over_the_film's_valence_edge_eV": 0.47, "share_on_the_guest": 0.4}, "film's_strain_energy_eV": 3.7, "atoms_within_3.6_Å_of_the_guest_xyz": "N -0.37 -1.36 1.54; N 1.66 0.11 -1.34; Si -1.46 -0.17 1.70; N -0.68 1.93 -1.04; Si 0.43 1.16 -2.09; Si 0.58 -2.40 0.70; N -1.01 1.35 2.38; Si 2.11 -1.56 -1.66; N 1.24 -2.77 -0.84; N -3.09 -0.09 1.29; N -1.04 -1.76 -2.84; N -0.15 0.51 -3.50; N -2.51 -2.51 -0.16; Si 2.83 1.29 -1.75"}, "hops": [{"top_eV": 4.08, "neighbours_at_the_top_Å": "N 2.08, N 2.14, Si 2.25, N 2.30, Si 2.42", "next_site_eV": 2.12, "neighbours_there_Å": "N 2.06, N 2.09, Si 2.22, Si 2.41, Si 2.41, N 2.65", "guest_moves_Å": 4.0, "film's_largest_move_Å": 0.3, "lesser_sites_passed": 3}, {"top_eV": 2.66, "neighbours_at_the_top_Å": "N 2.12, Si 2.25, N 2.26, Si 2.38, Si 2.43, N 2.51", "next_site_eV": 1.25, "neighbours_there_Å": "N 2.08, N 2.19, Si 2.34, Si 2.48, Si 2.56", "guest_moves_Å": 2.1, "film's_largest_move_Å": 0.4}, {"top_eV": 1.68, "neighbours_at_the_top_Å": "N 2.06, Si 2.32, N 2.55, N 2.56, Si 2.92", "next_site_eV": 0.61, "neighbours_there_Å": "N 2.10, N 2.14, Si 2.27, Si 3.02", "guest_moves_Å": 1.3, "film's_largest_move_Å": 0.3}, {"top_eV": 2.02, "neighbours_at_the_top_Å": "N 2.10, N 2.13, Si 2.27, Si 3.05", "next_site_eV": 0.64, "neighbours_there_Å": "N 2.11, N 2.11, Si 2.26, Si 3.07", "guest_moves_Å": 0.1, "film's_largest_move_Å": 1.5}, {"top_eV": 3.17, "neighbours_at_the_top_Å": "N 2.04, Si 2.24, N 2.31, N 2.46, N 2.53", "next_site_eV": 2.14, "neighbours_there_Å": "N 1.95, N 2.05, Si 2.33, N 2.53, Si 2.67", "guest_moves_Å": 3.3, "film's_largest_move_Å": 0.8, "lesser_sites_passed": 1}, {"top_eV": 3.34, "neighbours_at_the_top_Å": "N 2.00, N 2.21, N 2.28, Si 2.33, Si 2.44, N 2.57, Si 2.72", "next_site_eV": 3.15, "neighbours_there_Å": "N 2.05, N 2.10, N 2.23, Si 2.34, Si 2.36, Si 2.37, N 2.67", "guest_moves_Å": 1.2, "film's_largest_move_Å": 0.6}], "film's_bonds_changed_at_the_end": {"broken": {"Si–N": 2}, "made": {"Si–N": 2}}, "lasting_change_in_the_film_eV": 0.24}}, "cell 4": {"search": "8 paths that a learned potential proposed, 915 pulls (265 of them drawing together atoms of the film that had lost a bond) and 13 bands met 267 sites and 43 converged saddles, in 26,133 force calls, of which the last 14,253 gained little or nothing.", "r²SCAN": {"lowest_site": {"film's_bonds_changed": {"broken": {"Si–N": 5}, "made": {"Si–N": 3}}, "neighbours_Å": "N 2.03, N 2.07, Si 2.27, Si 2.36", "guest's_Bader_charge_e": -0.45, "cell's_moment_μB": 0, "lowest_empty_level": {"over_the_film's_valence_edge_eV": 3.19, "share_on_the_guest": 0.29}, "film's_strain_energy_eV": 2.4, "atoms_within_3.6_Å_of_the_guest_xyz": "N 1.36 -1.35 0.67; N -1.42 1.17 -0.94; Si -1.00 -1.56 1.32; Si -1.51 -0.64 -1.69; N 1.99 1.63 1.07; Si 1.98 -2.05 -0.75; N -1.83 1.50 1.94; Si -2.33 1.96 0.31; N 1.92 -1.07 -2.24; N -0.67 -2.20 -2.20; Si 1.90 -1.18 2.28; N 2.22 1.68 -1.67; N -0.75 0.06 -3.16; N -2.55 -1.91 0.66; N 1.09 0.06 3.14; N -1.20 -1.13 2.96; Si -1.25 2.19 -2.37; Si 1.50 1.67 2.65; Si 0.43 -1.22 -3.24; N -0.60 -3.25 1.30; Si 2.61 2.47 -0.20"}, "highest_top": {"distance_from_the_lowest_site_Å": 7.3, "film's_bonds_changed_since_then": {"broken": {"Si–N": 6}, "made": {"Si–N": 7}}, "neighbours_Å": "N 2.03, Si 2.18, N 2.26, N 2.33", "guest's_Bader_charge_e": -0.39, "cell's_moment_μB": 0, "highest_filled_level": {"over_the_film's_valence_edge_eV": 0.16, "share_on_the_guest": 0.56}, "lowest_empty_level": {"over_the_film's_valence_edge_eV": 3.02, "share_on_the_guest": 0.26}, "film's_strain_energy_eV": 3.76, "atoms_within_3.6_Å_of_the_guest_xyz": "N -0.25 1.91 -0.63; Si -0.75 0.74 1.90; N 0.02 -1.93 -1.18; N -1.38 -1.42 1.24; Si -0.66 -2.56 0.30; N 0.86 0.54 2.58; Si -0.82 -1.09 -2.53; N -1.95 0.12 -2.12; Si -1.44 1.69 -1.88; Si 1.01 3.00 -0.41; N -1.52 2.22 1.74; Si 2.32 1.27 1.81; Si -1.50 2.93 0.25; Si 1.62 -2.65 -1.29; N 0.39 -0.25 -3.43; N 2.23 2.71 0.72"}, "hops": [{"top_eV": 2.12, "neighbours_at_the_top_Å": "N 2.02, N 2.20, N 2.59, Si 2.86", "next_site_eV": 1.42, "neighbours_there_Å": "N 2.03, N 2.17, Si 2.26, N 2.60", "guest_moves_Å": 1.5, "film's_largest_move_Å": 1.5, "lesser_sites_passed": 3}, {"top_eV": 3.89, "neighbours_at_the_top_Å": "N 2.08, N 2.20, Si 2.29, Si 2.31, N 2.48, N 2.61", "next_site_eV": 3.06, "neighbours_there_Å": "N 2.14, N 2.35, Si 2.65, Si 3.00", "guest_moves_Å": 3.3, "film's_largest_move_Å": 1.1, "lesser_sites_passed": 3}, {"top_eV": 3.84, "neighbours_at_the_top_Å": "N 2.10, Si 2.43, N 2.47, Si 3.05", "next_site_eV": 2.31, "neighbours_there_Å": "N 2.04, N 2.07, Si 2.33, Si 2.42, N 2.57", "guest_moves_Å": 1.9, "film's_largest_move_Å": 0.5}, {"top_eV": 5.28, "neighbours_at_the_top_Å": "N 2.00, Si 2.17, N 2.21, N 2.43", "next_site_eV": 4.89, "neighbours_there_Å": "N 2.04, N 2.08, Si 2.12, N 2.43", "guest_moves_Å": 2.4, "film's_largest_move_Å": 0.9, "lesser_sites_passed": 2}, {"top_eV": 5.34, "neighbours_at_the_top_Å": "N 2.03, Si 2.18, N 2.26, N 2.33", "next_site_eV": 1.6, "neighbours_there_Å": "N 2.02, Si 2.20, N 2.39, Si 3.06", "guest_moves_Å": 2.6, "film's_largest_move_Å": 1.0, "lesser_sites_passed": 4}, {"top_eV": 2.15, "neighbours_at_the_top_Å": "N 2.09, Si 2.20", "next_site_eV": 0.29, "neighbours_there_Å": "N 2.10, N 2.14, Si 2.22, N 2.51, N 2.62", "guest_moves_Å": 1.8, "film's_largest_move_Å": 0.2}], "film's_bonds_changed_at_the_end": {"broken": {"Si–N": 5}, "made": {"Si–N": 6}}, "lasting_change_in_the_film_eV": 0.42}}}, "doubts": ["Some of these results are doubtful; see the notes after them."], "notes_on_the_results": {"doubts": ["At the lowest site in cell 1, the guest binds to or undoes a flaw of the cell's own (N with 4 bonds, Si with 5 bonds), which may hold some of the charge, and may be rarer in a real film.", "At the lowest site in cell 2, the guest binds to or undoes a flaw of the cell's own (N with 2 bonds, N with 4 bonds), which may hold some of the charge, and may be rarer in a real film.", "At the lowest site in cell 3, the guest binds to or undoes a flaw of the cell's own (N with 2 bonds), which may hold some of the charge, and may be rarer in a real film.", "At the lowest site in cell 4, the guest binds to or undoes a flaw of the cell's own (N with 4 bonds, Si with 5 bonds), which may hold some of the charge, and may be rarer in a real film.", "In cell 4 the guest leaves the film damaged, so a lower way probably exists, which may be a collective one."]}, "run_times": ["further relaxations at one charge, in r²SCAN at the searches' cutoff, in our DFT code, 4 runs (113 atoms): 49 to 71 s each on one H100.", "a stretch of the search for hops, in r²SCAN at the searches' cutoff, in our DFT code, 9 runs (113 atoms): 334 to 1,525 s each on one H100.", "searches for saddles and their ends with a learned potential, and not DFT, 8 runs (113 atoms): 165 to 361 s each on one shared H100.", "saddles from proposed paths, in r²SCAN at the searches' cutoff, in our DFT code, 4 runs (113 atoms): 52 to 216 s each on one H100.", "bands that could complete a lower chain, in r²SCAN at the searches' cutoff, in our DFT code, 3 runs (113 atoms): 34 to 58 s each on one H100.", "single points in r²SCAN, with the search for lower states, in our DFT code, 15 runs (112 to 113 atoms): 29 to 476 s each on 8 vCPUs (AMD EPYC 9755, Intel Xeon 6975P-C, Intel Xeon Platinum 8488C).", "single points in r²SCAN, then r²SCAN+rVV10, then PBEsol, with the search for lower states, in our DFT code, 10 runs (113 atoms): 113 to 232 s each on 8 vCPUs (AMD EPYC 9755, Intel Xeon 6975P-C).", "single points in HSE06, then DD-PBE0, with the search for lower states, in our DFT code, 6 runs (113 atoms): 25 to 48 s each on one H100.", "single points in HSE06, then DD-PBE0, with the search for lower states, in our DFT code, 4 runs (113 atoms): 479 to 589 s each on 16 vCPUs (AMD EPYC 9755, Intel Xeon 6975P-C).", "relaxations of the film with the guest taken out, in r²SCAN at the searches' cutoff, in our DFT code, 4 runs (112 atoms): 111 to 171 s each on 4 vCPUs (AMD EPYC 9755)."]}